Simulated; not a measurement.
{"formula": "Cs3Sb2Cl9", "space_group": "P-3m1", "property": "the gap in a hybrid that is tuned to an exact condition in this crystal", "method": {"name": "an optimally tuned hybrid, starting from the crystal as relaxed in r²SCAN+rVV10", "program": "Our DFT code; Quantum ESPRESSO 7.5 and the patched development version 8.0dev_s227 for the tuning; Wannier90 4.0.3", "run_in": "an optimally tuned hybrid with spin–orbit coupling", "in_general": "It is a PBE-based variant of Wing et al.'s hybrid (arXiv:2012.03278). Exact exchange has a share 1/ε∞ at long range. At short range it is tuned until removing an electron from a valence Wannier function costs its level's depth. Elements beyond Ni bring spin–orbit coupling. On 16 simple solids' measured cells, ours missed measured gaps by 0.13 eV on average, 0.4 at worst, allowing for omitted zero-point motion. Quantum ESPRESSO gives the energies, Wannier90 the function, pydefect the images' term and our DFT code the bands. Our own scripts find the share and the function's level and spread, and take spin–orbit coupling and off-mesh edges from a simpler hybrid.", "caveats": ["With r²SCAN's permittivity in place of a hybrid's, this version's gaps lay 0.1 eV under the published method's on average in 16 solids, and 0.3 eV under at most."]}, "notes": ["The crystal as relaxed in r²SCAN+rVV10 was calculated, with no atom moved, in a hybrid based on PBE whose share of exact exchange changes smoothly with the distance between electrons, from one value to another, and is half-way at 1.3 Å. That distance, set by a range parameter of 0.2 per bohr, is held fixed. Quantum ESPRESSO and Wannier90 tuned the share, and our DFT code gave the bands.", "The share at short range was tuned on a Wannier function of the topmost isolated valence bands (27 per formula unit), the one whose mean level was highest in a first trial. Its centre is at Cl, and its spread is 1.70 Å²."], "structure": {"cell": {"a": 7.497, "c": 9.232}, "sites": [["Cs", "1a", 0, 0, 0], ["Cs", "2d", "1/3", "2/3", 0.3311], ["Sb", "2d", "1/3", "2/3", 0.8094], ["Cl", "3e", 0.5, 0, 0], ["Cl", "6i", 0.1714, 0.8286, 0.6611]], "relaxed_in": "r²SCAN+rVV10", "starting_structure": "a measured one from the Crystallography Open Database"}, "values": {"band_gap_by_the_optimally_tuned_hybrid_in_eV": 3.63, "excess_of_the_least_direct_gap_over_the_band_gap_by_the_optimally_tuned_hybrid_in_eV": 0.18, "tuned_share_of_exact_exchange_at_short_range_in_%": 38.2, "spread_of_the_Wannier_function_that_it's_tuned_on_in_Å²": 1.7}, "notes_on_the_results": {"notes": ["At long range the share is 28.0%, the inverse of the electronic permittivity, which by perturbation theory in r²SCAN is 3.58, the mean of the principal values 3.54, 3.59 and 3.59.", "In exact theory, taking an electron out of the highest filled level costs just that level's depth. A solid's bands are too spread out to show whether a hybrid obeys this, so it is asked of the function. In a cell of 42 atoms, with 0.53 eV added for the hole's periodic images, taking the electron out cost 0.21 eV more than the depth at a share of 31%, and 0.02 eV less than the depth at a share of 39%. A straight line through those gives the tuned share, 38.2%. An error of a tenth in the images' term would move that by 1.8 points.", "Band gap in the tuned hybrid, with spin–orbit coupling: 3.63 eV, indirect, from Γ to A. The least direct gap is 3.81 eV, at Γ. Without the coupling the band gap is 3.90 eV."]}, "run_times": {"this_calculation": ["Our DFT code, r²SCAN DFPT permittivity and Born charges with their ground state (14 atoms, 36 k-points, further k-points of its own for the field's response): 32 s on 16 vCPUs (AMD EPYC).", "pydefect, image-charge correction: 2 s on 4 vCPUs (Intel Xeon).", "Our DFT code, PBE-based global hybrid single point with band energies (14 atoms, 18 k-points, bands at 3 k-points): 61 s on 16 vCPUs (AMD EPYC).", "Our DFT code, range-separated hybrid single point (14 atoms, 18 k-points): 35 s on 16 vCPUs (AMD EPYC).", "Our DFT code, r²SCAN+SOC single point with band energies (14 atoms, 18 k-points, with a search for the band edges over many further k-points): 18 s on 16 vCPUs (AMD EPYC).", "Our DFT code, PBE-based global hybrid+SOC single point with band energies (14 atoms, 18 k-points, bands at 1 k-point): 5.4 min on 32 vCPUs (AMD EPYC)."]}}